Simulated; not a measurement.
{"formula": "La2Pt2O7", "space_group": "Fd-3m", "property": "relaxed structure and formation energy", "method": {"name": "r²SCAN", "program": "our DFT code", "known_error": "On oxides and halides in our tests, it missed measured formation enthalpies by 0.07 eV per atom and volumes by 1% on average. Its competing phases and elements may have used one too. Put on one zero, their energies agreed within 0.13 meV per atom in nine of ten, but about one magnetic run in fifty ended in another state."}, "notes": ["A learned potential took the relaxation's first steps, and DFT finished it. No distortion of lower symmetry was looked for, except any that an order of spins or orbitals brings, so the crystal may be unstable against one.", "The values with spin–orbit coupling rest on a further run, with no atom moved. All the others leave it out. In our tests on six compounds, our DFT code and VASP differed by 0.01 eV per atom on average in the coupling's effect on the formation energy.", "The hull is built from a list of measured and predicted phases of these elements, in the same method. Most of those were relaxed by a learned potential and then loosely by DFT, which in a few left the potential's cell as it was.", "In our tests the cohesive energies of 22 transition metals missed by 0.4 eV per atom on average, and a compound carries its elements' errors in proportion.", "A label such as O1 counts that element's sites, in the structure's order.", "The formation energy is relative to double hcp La, fcc Pt and O₂ molecules.", "The relaxed crystal is itself among the listed phases, one from the Materials Project.", "In our tests on compounds of Rh, Ir, Pd, Pt or Au with oxygen or a halogen, the gap in r²SCAN was typically 30 to 50% narrower than HSE06's, which may itself be too wide."], "structure": {"origin_choice": 2, "cell": {"a": 10.541}, "sites": [["La", "16c", 0, 0, 0], ["Pt", "16d", 0.5, 0.5, 0.5], ["O", "8a", 0.125, 0.125, 0.125], ["O", "48f", 0.4188, 0.125, 0.125]], "relaxed_in": "r²SCAN", "before_relaxation": {"source": "a calculated one from the Materials Project", "space_group": "Fd-3m", "origin_choice": 2, "cell": {"a": 10.543}, "sites": [["La", "16c", 0, 0, 0], ["Pt", "16d", 0.5, 0.5, 0.5], ["O", "8a", 0.125, 0.125, 0.125], ["O", "48f", 0.4183, 0.125, 0.125]]}}, "values": {"formation_energy_eV_per_atom": -2.124, "energy_above_hull_meV_per_atom": 1, "cohesive_energy_eV_per_atom": 5.68, "band_gap_eV": 1.25, "gap_is_direct": false, "least_direct_gap_eV": 1.6, "density_g_per_cm3": 8.85, "volume_Å3_per_atom": 13.31, "magnetic_order": "none", "formation_energy_with_spin_orbit_eV_per_atom": -2.141, "band_gap_with_spin_orbit_eV": 1.19, "least_direct_gap_with_spin_orbit_eV": 1.31, "dimensions_of_bonding": 3, "is_polar": false, "nearest_neighbours_Å": {"Pt–O": 2.05, "La–O": 2.28}, "neighbours": {"La": "8 O (2 at 2.28 and 6 at 2.58 Å, the nearest two 180° apart)", "Pt": "6 O at 2.05 Å [PtO₆ octahedron, angles 83 to 97°]", "O1": "4 La at 2.28 Å", "O2": "2 Pt at 2.05 Å (131° apart) and 2 La at 2.58 Å"}, "shortest_distances_of_other_pairs_Å": {"La–La": 3.73, "La–Pt": 3.73, "Pt–Pt": 3.73}, "lowest_mixture_of_other_formulas": [{"formula": "La3Pt3O11", "space_group": "Pn-3", "share_of_atoms": 0.883, "formation_energy_eV_per_atom": -2.091, "structure_is_from": "the Materials Project"}, {"formula": "La2Pt2O5", "space_group": "P4_2/m", "share_of_atoms": 0.117, "formation_energy_eV_per_atom": -2.38, "structure_is_by_analogy": true}], "energy_above_that_mixture_meV_per_atom": 1}, "notes_on_the_results": {"notes": ["Through its 8 O, La shares edges with 6 La and 6 Pt. Through its 6 O, Pt shares edges with 6 La, and corners with 6 Pt (Pt–O–Pt 131°).", "Learned potentials relaxed some other structures of this formula and put them higher, and DFT didn't calculate them. The nearest is in space group P2_1, and is estimated to lie about 85 meV per atom higher.", "No moments survive from a start with parallel spins.", "The band gap is indirect, from X to Γ. The least direct gap lies at Γ."]}, "run_times": {"relaxation_and_ground_state": ["The learned potential PET-MAD, first guess at the structure, which DFT may not use (22 atoms): 8 s on 4 vCPUs (AMD EPYC).", "Our DFT code, r²SCAN single point, 3 runs (22 atoms): from 10 s (3×3×3 k-mesh) to 14 s (3×3×3 k-mesh, spin-polarised) on 4 vCPUs (AMD EPYC), summing to 37 s.", "Our DFT code, r²SCAN relaxation (22 atoms, 3×3×3 k-mesh, 5 steps): 11 s on 4 vCPUs (AMD EPYC).", "Our DFT code, r²SCAN single point with band energies, 2 runs (22 atoms, 3×3×3 k-mesh): 10 s (bands at 5 k-points) and 17 s (bands at 21 k-points) on 4 vCPUs (AMD EPYC).", "Our DFT code, r²SCAN+SOC single point with band energies (22 atoms, 3×3×3 k-mesh, bands at 7 k-points): 12 s on 16 vCPUs (AMD EPYC).", "Together these used 8.7 vCPU-minutes."]}}